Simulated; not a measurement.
{"formula": "Zn4Ga7Al", "space_group": "P-3m1", "property": "relaxed structure and formation energy", "method": {"name": "r²SCAN", "program": "dft", "known_error": "On alloys and other crystals with few anions or none in our tests, it missed measured formation enthalpies by 0.05 eV per atom and volumes by 1.5% on average. Its competing phases and elements may have used any of our builds. Put on one zero, their energies agreed within 0.13 meV per atom in nine of ten, but about one magnetic run in fifty ended in another state."}, "notes": ["A learned potential took the relaxation's first steps, and DFT finished it. No distortion of lower symmetry was looked for, except any that an order of spins or orbitals brings, so the crystal may be unstable against one.", "The hull is built from a list of measured and predicted phases of these elements, in the same method. Most of those were relaxed by a learned potential and then loosely by DFT, which in a few left the potential's cell as it was.", "The states at the Fermi level are averaged over about 0.1 eV.", "A label such as Zn1 counts that element's sites, in the structure's order.", "The formation energy is relative to hcp Zn, α-Ga and fcc Al.", "Our list of phases has no other structure of this formula, so none was compared."], "structure": {"cell": {"a": 3.136, "c": 23.619}, "sites": [["Zn", "2d", "1/3", "2/3", 0.0827], ["Zn", "2d", "1/3", "2/3", 0.3326], ["Ga", "1a", 0, 0, 0], ["Ga", "2c", 0, 0, 0.2505], ["Ga", "2d", "1/3", "2/3", 0.5852], ["Ga", "2d", "1/3", "2/3", 0.835], ["Al", "1b", 0, 0, 0.5]], "relaxed_in": "r²SCAN", "before_relaxation": {"source": "a calculated one from the Alexandria database", "space_group": "P-3m1", "cell": {"a": 3.189, "c": 23.936}, "sites": [["Zn", "2d", "1/3", "2/3", 0.082], ["Zn", "2d", "1/3", "2/3", 0.3337], ["Ga", "1a", 0, 0, 0], ["Ga", "2c", 0, 0, 0.2516], ["Ga", "2d", "1/3", "2/3", 0.5839], ["Ga", "2d", "1/3", "2/3", 0.8352], ["Al", "1b", 0, 0, 0.5]]}}, "values": {"formation_energy_eV_per_atom": 0.094, "energy_above_hull_meV_per_atom": 94, "cohesive_energy_eV_per_atom": 2.35, "band_gap_eV": 0.0, "states_at_fermi_level_per_eV_per_atom": 0.31, "unenhanced_sommerfeld_coefficient_mJ_per_K2_per_mol_of_atoms": 0.73, "density_g_per_cm3": 6.41, "volume_Å3_per_atom": 16.77, "magnetic_order": "none", "dimensions_of_bonding": 3, "is_polar": false, "nearest_neighbours_Å": {"Zn–Ga": 2.65, "Ga–Al": 2.71}, "neighbours": {"Zn1 and Zn2": "6 Ga at 2.65 to 2.66 Å and 6 Zn at 3.14 Å [distorted cuboctahedron]", "Ga1": "6 Zn at 2.66 Å and 6 Ga at 3.14 Å [distorted cuboctahedron]", "Ga2 and Ga4": "3 Zn at 2.65 to 2.66 Å and 9 Ga (3 at 2.71 and 6 at 3.14 Å) [distorted cuboctahedron]", "Ga3": "3 Zn at 2.65 Å, 3 Al at 2.71 Å and 6 Ga at 3.14 Å [distorted cuboctahedron]", "Al": "6 Ga at 2.71 Å and 6 Al at 3.14 Å [distorted cuboctahedron]"}, "lowest_mixture_of_other_formulas": [{"formula": "Ga", "share_of_atoms": 0.583}, {"formula": "Zn", "share_of_atoms": 0.333}, {"formula": "Al", "share_of_atoms": 0.083}], "energy_above_that_mixture_meV_per_atom": 94}, "notes_on_the_results": {"notes": ["No lower state came from starting with parallel spins."]}, "run_times": {"relaxation_and_ground_state": ["The learned potential PET-MAD, first guess at the structure, which DFT may not use (12 atoms): 20 s on 4 vCPUs (AMD EPYC).", "r²SCAN single point, 5 runs (12 atoms): from 10 s (225 k-points, light settings) to 21 s (576 k-points) on 4 vCPUs (AMD EPYC), summing to 76 s.", "r²SCAN relaxation, 2 runs (12 atoms, 5 steps): 7 s (225 k-points) and 10 s (576 k-points) on 16 vCPUs (AMD EPYC).", "r²SCAN single point with band energies (12 atoms, 294 k-points, bands at 131 k-points): 12 s on 16 vCPUs (AMD EPYC).", "Together these used 14 vCPU-minutes."]}}